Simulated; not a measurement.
{"formula": "CsPaTe2Cl", "space_group": "P2_1/m", "property": "magnetic ground state among collinear orders", "method": {"name": "r²SCAN+rVV10", "program": "dft", "known_error": "On compounds of Ce, Yb and the actinides in our tests, it told rightly whether a magnet has a net moment or is an antiferromagnet in 29 of 41, and gave moments to 30 of 43 that have no magnetic order. Its competing phases and elements may have used any of our builds. Put on one zero, their energies agreed within 0.13 meV per atom in nine of ten, but about one magnetic run in fifty ended in another state."}, "notes": ["The moments are spins alone, and a site's is that within a sphere whose radius is about 0.4 of its atom's shortest bond.", "The values with spin–orbit coupling rest on a further run, with no atom moved and the spins started along c. All the others leave it out.", "Few compounds of Pa have been made, so a missing competing phase is likelier than usual.", "A partly filled 5f shell has several states in r²SCAN, and a calculation can end in one that is up to 0.1 eV per atom above the lowest, with another gap and another ranking of the magnetic orders.", "The moments on protactinium are the spins alone, without the orbital moment, which opposes the spin and is usually as large or larger. The real moments on protactinium, and their order, may be quite different, or they may vanish.", "The fillings of the 5f orbitals in these states weren't compared, so some of the difference between them may not be a coupling of the spins.", "r²SCAN puts the filled 5f levels of protactinium too high and the empty ones too low, so the real gap may be much wider than r²SCAN's.", "With spin–orbit coupling a gap in r²SCAN+rVV10 is usually too narrow, so it needn't be nearer the real one than the gap without."], "caution": "Some of these results are doubtful; see the notes after them.", "structure": {"cell": {"a": 9.495, "b": 4.522, "c": 9.856, "beta": 110.02}, "sites": [["Cs", "2e", 0.1798, 0.25, 0.2835], ["Pa", "2e", 0.3481, 0.25, 0.8026], ["Te", "2e", 0.6064, 0.25, 0.3825], ["Te", "2e", 0.6949, 0.25, 0.9904], ["Cl", "2e", 0.0597, 0.25, 0.6607]], "relaxed_in": "r²SCAN+rVV10", "starting_structure": "a calculated one from the Alexandria database"}, "values": {"magnetic_order": "antiferromagnetic", "kind_of_order_is_decided_in_this_method": true, "net_moment_μB_per_formula_unit": 0.0, "site_moments_μB": {"Pa": [0.96, -0.96]}, "with_spin_orbit": {"sizes_of_spin_moments_μB": {"Pa": 0.87}}, "without_it_on_the_same_k_points": {"sizes_of_spin_moments_μB": {"Pa": 0.96}}, "list_of_orders": [{"order": "the ground state's order (spins opposed in all of the Pa–Pa pairs at 4.52 Å, half at 4.57 Å, half at 7.58 Å and half at 7.80 Å)", "energy_meV_per_magnetic_atom": -104}, {"order": "spins opposed in none of the Pa–Pa pairs at 4.52 Å, none at 4.57 Å, none at 7.58 Å and all at 7.80 Å", "energy_meV_per_magnetic_atom": -0.1}, {"order": "spins opposed in none of the Pa–Pa pairs at 4.52 Å, none at 4.57 Å, all at 7.58 Å and none at 7.80 Å", "energy_meV_per_magnetic_atom": 0.0}, {"order": "parallel spins", "energy_meV_per_magnetic_atom": 0}]}, "ground_state": {"method": "r²SCAN+rVV10", "program": "dft", "energy_above_hull_meV_per_atom": 22}, "notes_on_the_results": {"notes": ["By their coarse meshes of k-points, the list's energies can be several meV off.", "The crystal's relaxation moved far from the starting structure.", "Spins are opposed in all of the Pa–Pa pairs at 4.52 Å and in half at 4.57 Å. The spins form alternating (210) layers, 3.2 Å apart.", "This is the lowest state found from 21 collinear starts. The list's distances and energies, per Pa, are from rougher runs with fewer k-points, on one structure close to the final one. With the two compared states relaxed and with the full k-points, this state lies 99 meV per Pa below parallel spins. The list leaves out further states, from +14.0 up."]}}